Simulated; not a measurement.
{"formula": "Rb2NaTlF6", "space_group": "Fm-3m", "property": "relaxed structure and formation energy", "method": {"name": "r²SCAN", "program": "our DFT code", "known_error": "On oxides and halides in our tests, it missed measured formation enthalpies by 0.07 eV per atom and volumes by 1% on average. Its competing phases and elements may have used any of our builds. Put on one zero, their energies agreed within 0.13 meV per atom in nine of ten, but about one magnetic run in fifty ended in another state."}, "notes": ["A learned potential took the relaxation's first steps, and DFT finished it. No distortion of lower symmetry was looked for, except any that an order of spins or orbitals brings, so the crystal may be unstable against one.", "The values with spin–orbit coupling rest on a further run, with no atom moved. All the others leave it out. In our tests on six compounds, our DFT code and VASP differed by 0.01 eV per atom on average in the coupling's effect on the formation energy.", "The hull is built from a list of measured and predicted phases of these elements, in the same method. Most of those were relaxed by a learned potential and then loosely by DFT, which in a few left the potential's cell as it was.", "Without spin–orbit coupling, which lowers free atoms of Tl, Pb, Bi and Po, the cohesive energy is too high.", "The formation energy is relative to bcc Rb, bcc Na, hcp Tl and F₂ molecules.", "Our list of phases has no other structure of this formula, so none was compared.", "The relaxed crystal is itself among the listed phases, one from the Materials Project.", "The gap of a halide in r²SCAN is typically 25 to 35% too narrow, by our tests."], "structure": {"cell": {"a": 8.793}, "sites": [["Rb", "8c", 0.25, 0.25, 0.25], ["Na", "4a", 0, 0, 0], ["Tl", "4b", 0.5, 0.5, 0.5], ["F", "24e", 0.2542, 0, 0]], "relaxed_in": "r²SCAN", "before_relaxation": {"source": "a calculated one from the Materials Project", "space_group": "Fm-3m", "cell": {"a": 8.994}, "sites": [["Rb", "8c", 0.25, 0.25, 0.25], ["Na", "4a", 0, 0, 0], ["Tl", "4b", 0.5, 0.5, 0.5], ["F", "24e", 0.2558, 0, 0]]}}, "values": {"formation_energy_eV_per_atom": -2.674, "energy_above_hull_meV_per_atom": 0, "cohesive_energy_eV_per_atom": 3.67, "band_gap_eV": 4.41, "gap_is_direct": true, "least_direct_gap_eV": 4.41, "density_g_per_cm3": 5.01, "volume_Å3_per_atom": 17.0, "magnetic_order": "none", "formation_energy_with_spin_orbit_eV_per_atom": -2.662, "band_gap_with_spin_orbit_eV": 4.39, "least_direct_gap_with_spin_orbit_eV": 4.39, "dimensions_of_bonding": 3, "is_polar": false, "nearest_neighbours_Å": {"Tl–F": 2.16, "Na–F": 2.23, "Rb–F": 3.11}, "neighbours": {"Rb": "12 F at 3.11 Å [RbF₁₂ cuboctahedron]", "Na": "6 F at 2.23 Å [NaF₆ octahedron]", "Tl": "6 F at 2.16 Å [TlF₆ octahedron]", "F": "1 Tl at 2.16 Å, 1 Na at 2.23 Å and 4 Rb at 3.11 Å"}, "shortest_distances_of_other_pairs_Å": {"Rb–Na": 3.81, "Rb–Tl": 3.81}, "lowest_mixture_of_other_formulas": [{"formula": "Rb2TlF5", "space_group": "Pnma", "share_of_atoms": 0.8, "formation_energy_eV_per_atom": -2.572, "structure_is_from": "Alexandria"}, {"formula": "NaF", "space_group": "Fm-3m", "share_of_atoms": 0.2, "formation_energy_eV_per_atom": -2.951, "structure_is_from": "the Materials Project"}], "energy_above_that_mixture_meV_per_atom": -26}, "notes_on_the_results": {"notes": ["Through its 6 F, Na shares corners with 6 Tl. Through its 6 F, Tl shares corners with 6 Na. That count leaves out Rb.", "No moments survive from a start with parallel spins.", "The band gap is direct, at Γ."]}, "run_times": {"relaxation_and_ground_state": ["The learned potential PET-MAD, first guess at the structure, which DFT may not use (10 atoms): 17 s on 4 vCPUs (AMD EPYC).", "Our DFT code, r²SCAN single point, 3 runs (10 atoms): from 5 s (4×4×4 k-mesh) to 8 s (6×6×6 k-mesh) on 4 vCPUs (Intel Xeon), summing to 21 s.", "Our DFT code, r²SCAN relaxation (10 atoms, 4×4×4 k-mesh, 4 steps): 9 s on 4 vCPUs (Intel Xeon).", "Our DFT code, r²SCAN single point with band energies, 2 runs (10 atoms, 4×4×4 k-mesh): 6 s (bands at 2 k-points) and 11 s (bands at 32 k-points) on 4 vCPUs (Intel Xeon).", "Our DFT code, r²SCAN+SOC single point with band energies (10 atoms, 4×4×4 k-mesh, bands at 8 k-points): 12 s on 4 vCPUs (Intel Xeon).", "Together these used 5.1 vCPU-minutes."]}}